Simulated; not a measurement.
{"material": "NiSb₂ on Ge(110)", "family": "metallic compounds on silicon and germanium", "design": {"semiconductor": "Ge", "face": "(110)", "contact": "NiSb2"}, "name": "NiSb₂ on Ge(110)", "semiconductor": "Ge", "semiconductor_face": "(110)", "contact": "NiSb2", "contact_structure": "relaxed from COD 9012553", "contact_space_group": "Pnnm", "spin": "none, so any magnetic order is left out", "terminating_element": null, "segregated_element": null, "method": "Periodic cells of alternating semiconductor and contact, each with two interfaces and its own orientation of the contact, which takes the strain. The learned potential PET-MAD chose each cell's endings and arrangement. Our DFT code then relaxed all but the semiconductor's middle in r²SCAN (PAW, 480 eV). A barrier joins r²SCAN's Fermi level to the bulk's HSE06 band edges through the electrostatic potential in that middle, with spin–orbit coupling in the valence edge. It and the interface energy are means of the cell's two interfaces. The interface energy is against the bulk semiconductor and the strained contact, whose strain energy is the learned potential's, at the chemical potentials given, which are in the middle of any range that is left free, and against the pure element for any added atoms. That with no reservoir has each cell at the potentials that favour it least, of those that the two crystals allow. A relaxation has settled once its forces are under 0.12 eV/Å and the next step promises under 0.03 eV, or once they are under 0.35 eV/Å and two steps have gained under 0.03 eV.", "check_against_measurements": {"summary": "This method failed its comparison with measurements on such contacts. Against published barriers of 12 compound contacts on Si and Ge, half of them sputtered nitrides and most with one reading, it was 0.30 eV off (root mean square). The difference between two contacts was 0.36 eV off, which is worse than the 0.26 eV of predicting none, and had the right sign in only 7 of 18 pairs that differ by 0.2 eV or more. Three of the nitrides, including the worst miss, had an amorphous layer at the interface, which the calculation lacks, but it fails without them too. SiGe and interface energies are unchecked. So these values are this method's, and aren't known to be a real contact's.", "properties": {}}, "known_limit": "In the comparison with measurements, six of the seven contacts on Ge whose electron barriers were calculated under 0.35 eV measure 0.49 to 0.60 eV. So a low calculated electron barrier on Ge, or a high one for holes, is probably not a real contact's.", "notes": ["every interface is clean and at 0 K; the search lets the outer 3 to 4 Å of each crystal mix, which for a reactive metal can take up most or all of the contact, as that may be only 11 Å thick", "the search is short and can miss the lowest arrangement, and the barriers have no image lowering or band bending", "the k-mesh is shifted to leave out the zone's centre, so states at a band's very edge aren't sampled; a negative barrier means that the Fermi level lies in the band, and its size is rough", "VASP supplied the band edges' small steps from the k-mesh to the true extrema, and the spin–orbit shift"], "caution": "Some of these results are doubtful; see the notes after them.", "electron_barrier_eV": 0.6, "hole_barrier_eV": 0.05, "hse06_band_gap_eV": 0.65, "interface_energy_J_per_m2": 0.87, "interface_energy_with_no_reservoir_J_per_m2": 0.92, "values_are": "means over the cells", "cells_without_a_result": 0, "barrier_standard_error_eV": 0.13, "barrier_standard_error_is": "from the difference between a cell's two interfaces", "chemical_potentials_against_the_elements_eV": {"Ge": 0.0, "Ni": -0.29, "Sb": -0.15}, "cells": [{"contact_face": "(110)", "contact_strains_percent": [-1.8, -2.2], "area_angstrom2": 91.1, "formula": "Ge99Ni24Sb42", "electron_barrier_eV": 0.62, "hole_barrier_eV": 0.03, "interface_energy_J_per_m2": 0.94, "rough_electron_barriers_at_the_semiconductors_upper_and_lower_faces_from_the_field_in_its_middle_eV": [0.76, 0.49], "k_mesh": [4, 2, 1], "largest_force_eV_per_angstrom": 0.067, "relaxation_settled": true, "thickest_mixed_layer_angstrom": 1.6, "contact_atoms": 66, "contact_atoms_over_3.6_angstrom_from_the_semiconductors": 35, "structure_from_the_learned_potential": {"lattice_angstrom": [[8.027, 0.0, 0.0], [0.0, 11.351, 0.0], [-3.592, 4.514, 39.79]], "species": ["Sb", "Sb", "Sb", "Sb", "Sb", "Sb", "Sb", "Sb", "Sb", "Ni", "Ni", "Ni", "Ni", "Ni", "Ni", "Ge", "Sb", "Sb", "Ge", "Sb", "Ge", "Ge", "Ge", "Ge", "Ge", "Ge", "Ge", "Ge", "Ge", "Ge", "Ge", "Ge", "Ge", "Ge", "Ge", "Ge", "Ge", "Ge", "Ge", "Ge", "Ge", "Ge", "Ge", "Ge", "Ge", "Ge", "Ge", "Ge", "Ge", "Ge", "Ge", "Ge", "Ge", "Ge", "Ge", "Ge", "Ge", "Ge", "Ge", "Ge", "Ge", "Ge", "Ge", "Ge", "Ge", "Ge", "Ge", "Ge", "Ge", "Ge", "Ge", "Ge", "Ge", "Ge", "Ge", "Ge", "Ge", "Ge", "Ge", "Ge", "Ge", "Ge", "Ge", "Ge", "Ge", "Ge", "Ge", "Ge", "Ge", "Ge", "Ge", "Ge", "Ge", "Ge", "Ge", "Ge", "Ge", "Ge", "Ge", "Ge", "Ge", "Ge", "Ge", "Ge", "Ge", "Ge", "Ge", "Ge", "Ge", "Ge", "Ge", "Ge", "Ge", "Ge", "Ge", "Ge", "Ge", "Sb", "Sb", "Sb", "Ni", "Ni", "Ni", "Ni", "Ni", "Ni", "Sb", "Sb", "Sb", "Sb", "Sb", "Sb", "Sb", "Sb", "Sb", "Sb", "Sb", "Sb", "Ni", "Ni", "Ni", "Ni", "Ni", "Ni", "Sb", "Sb", "Sb", "Sb", "Sb", "Sb", "Sb", "Sb", "Sb", "Sb", "Sb", "Sb", "Ni", "Ni", "Ni", "Ni", "Ni", "Ni", "Sb", "Sb", "Sb"], "cartesian_positions_angstrom": [[0.15, 5.529, -16.72], [0.172, 1.823, -16.646], [0.248, 9.35, -16.57], [2.901, 5.583, -16.043], [2.956, 1.809, -15.964], [3.038, 9.311, -15.744], [5.545, 3.636, -15.018], [5.656, 11.232, -14.785], [5.599, 7.363, -14.658], [7.245, 5.393, -14.402], [7.226, 9.307, -14.245], [7.191, 1.841, -14.294], [3.078, 3.821, -14.268], [3.257, -0.002, -14.119], [3.183, 7.207, -14.08], [0.72, 3.642, -14.03], [0.728, 7.297, -13.976], [0.776, 0.017, -13.795], [4.056, 5.351, -12.655], [3.421, 2.076, -12.54], [6.632, 4.768, -12.243], [6.149, 2.321, -12.192], [3.928, 10.152, -12.154], [5.944, 8.722, -12.135], [2.259, 8.319, -11.938], [0.176, 9.738, -11.829], [3.926, 5.662, -10.133], [7.787, 5.694, -10.16], [5.871, 7.232, -10.072], [2.207, 1.472, -10.09], [1.896, 6.972, -9.966], [6.16, 1.291, -9.982], [0.197, 11.362, -9.975], [4.103, 11.278, -9.943], [7.986, 4.296, -8.102], [4.04, 4.268, -8.08], [2.012, 2.887, -8.067], [6.035, 2.817, -8.049], [1.982, 8.471, -8.016], [6.027, 8.541, -8.007], [0.034, 9.935, -7.994], [4.0, 9.879, -7.971], [6.02, 7.095, -6.02], [6.02, 1.419, -6.02], [2.007, 7.095, -6.02], [2.007, 1.419, -6.02], [0.0, 0.0, -6.02], [0.0, 5.676, -6.02], [4.013, 0.0, -6.02], [4.013, 5.676, -6.02], [0.0, 9.932, -4.013], [0.0, 4.257, -4.013], [4.013, 9.932, -4.013], [4.013, 4.257, -4.013], [2.007, 2.838, -4.013], [2.007, 8.514, -4.013], [6.02, 2.838, -4.013], [6.02, 8.514, -4.013], [2.007, 1.419, -2.007], [2.007, 7.095, -2.007], [6.02, 1.419, -2.007], [6.02, 7.095, -2.007], [4.013, 5.676, -2.007], [4.013, 0.0, -2.007], [0.0, 5.676, -2.007], [0.0, 0.0, -2.007], [4.013, 4.257, 0.0], [4.013, 9.932, 0.0], [0.0, 4.257, 0.0], [0.0, 9.932, 0.0], [6.02, 8.514, 0.0], [6.02, 2.838, 0.0], [2.007, 8.514, 0.0], [2.007, 2.838, 0.0], [6.02, 7.095, 2.007], [6.02, 1.419, 2.007], [2.007, 7.095, 2.007], [2.007, 1.419, 2.007], [0.0, 0.0, 2.007], [0.0, 5.676, 2.007], [4.013, 0.0, 2.007], [4.013, 5.676, 2.007], [0.0, 9.932, 4.013], [0.0, 4.257, 4.013], [4.013, 9.932, 4.013], [4.013, 4.257, 4.013], [2.007, 2.838, 4.013], [2.007, 8.514, 4.013], [6.02, 2.838, 4.013], [6.02, 8.514, 4.013], [2.007, 1.419, 6.02], [2.007, 7.095, 6.02], [6.02, 1.419, 6.02], [6.02, 7.095, 6.02], [4.013, 5.676, 6.02], [4.013, 0.0, 6.02], [0.0, 5.676, 6.02], [0.0, 0.0, 6.02], [1.956, 2.96, 7.924], [5.898, 2.953, 7.93], [4.163, 9.72, 8.008], [7.877, 4.361, 8.07], [0.065, 9.905, 8.086], [2.05, 8.438, 8.141], [3.912, 4.424, 8.122], [6.228, 8.243, 8.187], [2.216, 1.382, 9.742], [7.239, 6.208, 9.71], [6.077, 1.499, 9.842], [4.199, 11.238, 9.89], [0.104, 0.185, 10.023], [1.501, 7.062, 10.225], [3.418, 5.351, 10.47], [2.955, 3.0, 11.419], [5.573, 6.158, 11.69], [5.399, 2.508, 11.982], [4.823, 10.197, 12.138], [0.212, 4.448, 12.526], [0.382, 8.264, 12.466], [0.193, 0.489, 12.706], [5.827, 8.162, 13.108], [1.726, 6.312, 13.383], [1.751, 2.563, 13.376], [5.838, 4.404, 13.342], [5.8, 0.62, 13.451], [1.874, 10.087, 13.427], [3.393, 8.136, 13.763], [3.354, 0.68, 13.887], [3.354, 4.5, 13.93], [6.099, 6.33, 14.957], [6.151, 9.997, 15.007], [6.101, 2.546, 15.08], [0.812, 6.294, 15.692], [0.823, 2.532, 15.699], [0.874, 10.08, 15.711], [3.526, 0.622, 16.793], [3.501, 4.408, 16.804], [3.538, 8.187, 16.698], [5.083, 2.524, 17.423], [5.106, 6.3, 17.35], [5.113, 10.067, 17.352], [1.087, 0.643, 17.416], [1.069, 4.399, 17.423], [1.115, 8.183, 17.405], [6.676, 0.628, 17.988], [6.672, 4.411, 18.017], [6.7, 8.179, 17.955], [1.311, 2.513, 19.167], [1.342, 6.284, 19.109], [1.346, 10.097, 19.1], [4.084, 2.524, 19.76], [4.118, 6.269, 19.696], [4.12, 10.103, 19.693], [6.782, 0.653, 20.87], [6.784, 4.387, 20.905], [6.794, 8.183, 20.825], [0.338, 2.513, 21.561], [0.341, 6.284, 21.457], [0.346, 10.103, 21.433], [4.342, 0.638, 21.45], [4.353, 4.407, 21.474], [4.356, 8.175, 21.365], [1.922, 0.634, 22.133], [1.93, 4.403, 22.126], [1.923, 8.19, 21.933]]}, "structure_relaxed_in_r2scan": {"lattice_angstrom": [[8.027, 0.0, 0.0], [0.0, 11.351, 0.0], [-3.607, 4.527, 39.781]], "species": ["Sb", "Sb", "Sb", "Sb", "Sb", "Sb", "Sb", "Sb", "Sb", "Ni", "Ni", "Ni", "Ni", "Ni", "Ni", "Ge", "Sb", "Sb", "Ge", "Sb", "Ge", "Ge", "Ge", "Ge", "Ge", "Ge", "Ge", "Ge", "Ge", "Ge", "Ge", "Ge", "Ge", "Ge", "Ge", "Ge", "Ge", "Ge", "Ge", "Ge", "Ge", "Ge", "Ge", "Ge", "Ge", "Ge", "Ge", "Ge", "Ge", "Ge", "Ge", "Ge", "Ge", "Ge", "Ge", "Ge", "Ge", "Ge", "Ge", "Ge", "Ge", "Ge", "Ge", "Ge", "Ge", "Ge", "Ge", "Ge", "Ge", "Ge", "Ge", "Ge", "Ge", "Ge", "Ge", "Ge", "Ge", "Ge", "Ge", "Ge", "Ge", "Ge", "Ge", "Ge", "Ge", "Ge", "Ge", "Ge", "Ge", "Ge", "Ge", "Ge", "Ge", "Ge", "Ge", "Ge", "Ge", "Ge", "Ge", "Ge", "Ge", "Ge", "Ge", "Ge", "Ge", "Ge", "Ge", "Ge", "Ge", "Ge", "Ge", "Ge", "Ge", "Ge", "Ge", "Ge", "Ge", "Sb", "Sb", "Sb", "Ni", "Ni", "Ni", "Ni", "Ni", "Ni", "Sb", "Sb", "Sb", "Sb", "Sb", "Sb", "Sb", "Sb", "Sb", "Sb", "Sb", "Sb", "Ni", "Ni", "Ni", "Ni", "Ni", "Ni", "Sb", "Sb", "Sb", "Sb", "Sb", "Sb", "Sb", "Sb", "Sb", "Sb", "Sb", "Sb", "Ni", "Ni", "Ni", "Ni", "Ni", "Ni", "Sb", "Sb", "Sb"], "cartesian_positions_angstrom": [[0.142, 5.498, -16.716], [0.173, 1.812, -16.645], [0.258, 9.343, -16.529], [2.898, 5.595, -16.009], [2.973, 1.786, -15.949], [3.067, 9.323, -15.726], [5.524, 3.655, -15.036], [5.642, 11.227, -14.801], [5.561, 7.358, -14.636], [7.22, 5.396, -14.403], [7.184, 9.288, -14.233], [7.166, 1.856, -14.291], [3.087, 3.797, -14.264], [3.255, 0.038, -14.084], [3.159, 7.19, -14.044], [0.718, 3.659, -14.05], [0.718, 7.294, -14.04], [0.755, 0.025, -13.802], [4.099, 5.327, -12.624], [3.407, 2.094, -12.494], [6.685, 4.752, -12.216], [6.168, 2.328, -12.177], [3.919, 10.16, -12.133], [5.959, 8.764, -12.1], [2.269, 8.334, -11.95], [0.193, 9.748, -11.82], [3.91, 5.639, -10.111], [7.788, 5.69, -10.143], [5.861, 7.214, -10.071], [2.214, 1.474, -10.065], [1.896, 6.972, -9.974], [6.158, 1.285, -9.97], [0.2, 11.362, -9.959], [4.1, 11.276, -9.93], [7.991, 4.294, -8.087], [4.05, 4.263, -8.062], [2.016, 2.897, -8.057], [6.043, 2.816, -8.039], [1.973, 8.466, -8.018], [6.02, 8.547, -8.015], [0.036, 9.929, -7.985], [3.989, 9.872, -7.965], [6.02, 7.095, -6.02], [6.02, 1.419, -6.02], [2.007, 7.095, -6.02], [2.007, 1.419, -6.02], [0.0, 0.0, -6.02], [0.0, 5.676, -6.02], [4.013, 0.0, -6.02], [4.013, 5.676, -6.02], [0.0, 9.932, -4.013], [0.0, 4.257, -4.013], [4.013, 9.932, -4.013], [4.013, 4.257, -4.013], [2.007, 2.838, -4.013], [2.007, 8.514, -4.013], [6.02, 2.838, -4.013], [6.02, 8.514, -4.013], [2.007, 1.419, -2.007], [2.007, 7.095, -2.007], [6.02, 1.419, -2.007], [6.02, 7.095, -2.007], [4.013, 5.676, -2.007], [4.013, 0.0, -2.007], [0.0, 5.676, -2.007], [0.0, 0.0, -2.007], [4.013, 4.257, 0.0], [4.013, 9.932, 0.0], [0.0, 4.257, 0.0], [0.0, 9.932, 0.0], [6.02, 8.514, 0.0], [6.02, 2.838, 0.0], [2.007, 8.514, 0.0], [2.007, 2.838, 0.0], [6.02, 7.095, 2.007], [6.02, 1.419, 2.007], [2.007, 7.095, 2.007], [2.007, 1.419, 2.007], [0.0, 0.0, 2.007], [0.0, 5.676, 2.007], [4.013, 0.0, 2.007], [4.013, 5.676, 2.007], [0.0, 9.932, 4.013], [0.0, 4.257, 4.013], [4.013, 9.932, 4.013], [4.013, 4.257, 4.013], [2.007, 2.838, 4.013], [2.007, 8.514, 4.013], [6.02, 2.838, 4.013], [6.02, 8.514, 4.013], [2.007, 1.419, 6.02], [2.007, 7.095, 6.02], [6.02, 1.419, 6.02], [6.02, 7.095, 6.02], [4.013, 5.676, 6.02], [4.013, 0.0, 6.02], [0.0, 5.676, 6.02], [0.0, 0.0, 6.02], [1.952, 2.974, 7.917], [5.885, 2.95, 7.925], [4.175, 9.712, 8.025], [7.858, 4.37, 8.075], [0.091, 9.913, 8.082], [2.058, 8.446, 8.135], [3.909, 4.426, 8.114], [6.256, 8.268, 8.158], [2.242, 1.409, 9.741], [7.184, 6.263, 9.652], [6.105, 1.505, 9.84], [4.207, 11.252, 9.886], [0.139, 0.208, 9.993], [1.47, 7.056, 10.188], [3.407, 5.364, 10.441], [3.009, 3.004, 11.422], [5.585, 6.153, 11.661], [5.434, 2.514, 11.966], [4.872, 10.208, 12.116], [0.238, 4.419, 12.646], [0.404, 8.26, 12.489], [0.191, 0.471, 12.702], [5.875, 8.164, 13.126], [1.762, 6.308, 13.408], [1.782, 2.534, 13.389], [5.863, 4.417, 13.359], [5.821, 0.63, 13.461], [1.9, 10.091, 13.435], [3.449, 8.127, 13.713], [3.4, 0.674, 13.899], [3.402, 4.499, 13.918], [6.1, 6.343, 14.964], [6.152, 10.024, 15.018], [6.07, 2.551, 15.085], [0.829, 6.3, 15.701], [0.813, 2.524, 15.702], [0.894, 10.086, 15.724], [3.494, 0.622, 16.826], [3.47, 4.409, 16.807], [3.522, 8.197, 16.687], [5.054, 2.531, 17.44], [5.092, 6.307, 17.349], [5.1, 10.072, 17.365], [1.06, 0.645, 17.43], [1.048, 4.391, 17.418], [1.102, 8.184, 17.419], [6.658, 0.638, 17.989], [6.659, 4.415, 17.993], [6.689, 8.185, 17.966], [1.298, 2.512, 19.159], [1.328, 6.275, 19.094], [1.318, 10.1, 19.104], [4.067, 2.52, 19.782], [4.118, 6.273, 19.696], [4.107, 10.1, 19.708], [6.76, 0.657, 20.878], [6.763, 4.397, 20.89], [6.774, 8.187, 20.834], [0.325, 2.519, 21.545], [0.326, 6.278, 21.452], [0.328, 10.107, 21.444], [4.329, 0.642, 21.483], [4.348, 4.411, 21.482], [4.344, 8.165, 21.372], [1.905, 0.635, 22.133], [1.924, 4.404, 22.098], [1.915, 8.183, 21.911]]}}, {"contact_face": "(011)", "contact_strains_percent": [-5.4, -6.1], "area_angstrom2": 68.3, "formula": "Ge79Ni16Sb30", "electron_barrier_eV": 0.58, "hole_barrier_eV": 0.07, "interface_energy_J_per_m2": 0.79, "rough_electron_barriers_at_the_semiconductors_upper_and_lower_faces_from_the_field_in_its_middle_eV": [0.36, 0.8], "k_mesh": [4, 4, 1], "largest_force_eV_per_angstrom": 0.043, "relaxation_settled": true, "thickest_mixed_layer_angstrom": 0.7, "contact_atoms": 46, "contact_atoms_over_3.6_angstrom_from_the_semiconductors": 31, "structure_from_the_learned_potential": {"lattice_angstrom": [[4.013, 5.676, 0.0], [-8.027, 5.676, 0.0], [-1.254, -3.143, 40.168]], "species": ["Sb", "Sb", "Sb", "Sb", "Sb", "Sb", "Sb", "Sb", "Ni", "Ni", "Ni", "Ni", "Ge", "Ge", "Ge", "Ge", "Sb", "Ge", "Ge", "Ge", "Ge", "Ge", "Ge", "Ge", "Ge", "Ge", "Ge", "Ge", "Ge", "Ge", "Ge", "Ge", "Ge", "Ge", "Ge", "Ge", "Ge", "Ge", "Ge", "Ge", "Ge", "Ge", "Ge", "Ge", "Ge", "Ge", "Ge", "Ge", "Ge", "Ge", "Ge", "Ge", "Ge", "Ge", "Ge", "Ge", "Ge", "Ge", "Ge", "Ge", "Ge", "Ge", "Ge", "Ge", "Ge", "Ge", "Ge", "Ge", "Ge", "Ge", "Ge", "Ge", "Ge", "Ge", "Ge", "Ge", "Ge", "Ge", "Ge", "Ge", "Ge", "Ge", "Ge", "Ge", "Ge", "Ge", "Ge", "Ge", "Ge", "Ge", "Ge", "Sb", "Ge", "Sb", "Sb", "Sb", "Sb", "Ni", "Ni", "Ni", "Ni", "Sb", "Sb", "Sb", "Sb", "Sb", "Sb", "Sb", "Sb", "Ni", "Ni", "Ni", "Ni", "Sb", "Sb", "Sb", "Sb", "Sb", "Sb", "Sb", "Sb", "Ni", "Ni", "Ni", "Ni"], "cartesian_positions_angstrom": [[-1.958, 6.523, -15.856], [-3.782, 3.602, -15.841], [0.343, 0.785, -15.81], [2.083, 3.758, -15.814], [-2.889, 9.059, -15.084], [-1.073, 3.512, -14.97], [1.106, 6.264, -14.926], [-5.052, 6.363, -14.69], [-1.018, 5.632, -13.655], [-4.999, 4.084, -13.632], [-0.875, 1.402, -13.632], [-4.875, 8.619, -13.602], [-0.564, 7.631, -12.595], [1.096, 2.295, -12.496], [-3.008, 4.79, -12.5], [2.758, 5.072, -12.486], [-2.905, 9.174, -11.971], [0.286, 4.617, -11.977], [-2.174, 2.464, -11.965], [-3.93, 5.718, -10.28], [-6.105, 7.02, -10.273], [-1.972, 7.226, -10.083], [-4.069, 11.205, -10.096], [0.003, 5.727, -9.83], [2.04, 7.075, -9.792], [-6.031, 8.4, -8.135], [-4.007, 4.366, -8.13], [-1.978, 8.564, -8.023], [-4.048, 9.877, -8.031], [0.028, 4.203, -7.959], [-2.028, 2.918, -7.937], [-2.007, 7.095, -6.02], [-6.02, 7.095, -6.02], [2.007, 7.095, -6.02], [-4.013, 5.676, -6.02], [-8.027, 5.676, -6.02], [0.0, 5.676, -6.02], [-4.013, 4.257, -4.013], [-4.013, 9.932, -4.013], [0.0, 4.257, -4.013], [-2.007, 8.514, -4.013], [-6.02, 8.514, -4.013], [-2.007, 2.838, -4.013], [-2.007, 7.095, -2.007], [-6.02, 7.095, -2.007], [2.007, 7.095, -2.007], [-4.013, 5.676, -2.007], [-8.027, 5.676, -2.007], [0.0, 5.676, -2.007], [-4.013, 4.257, 0.0], [-4.013, 9.932, 0.0], [0.0, 4.257, 0.0], [-2.007, 8.514, 0.0], [-6.02, 8.514, 0.0], [-2.007, 2.838, 0.0], [-2.007, 7.095, 2.007], [-6.02, 7.095, 2.007], [2.007, 7.095, 2.007], [-4.013, 5.676, 2.007], [-8.027, 5.676, 2.007], [0.0, 5.676, 2.007], [-4.013, 4.257, 4.013], [-4.013, 9.932, 4.013], [0.0, 4.257, 4.013], [-2.007, 8.514, 4.013], [-6.02, 8.514, 4.013], [-2.007, 2.838, 4.013], [-2.007, 7.095, 6.02], [-6.02, 7.095, 6.02], [2.007, 7.095, 6.02], [-4.013, 5.676, 6.02], [-8.027, 5.676, 6.02], [0.0, 5.676, 6.02], [2.015, 2.846, 7.992], [-4.019, 9.936, 8.012], [-4.032, 4.233, 8.052], [-1.995, 2.859, 8.05], [0.018, 4.292, 8.063], [-2.033, 8.48, 8.059], [-5.996, 7.034, 9.926], [-0.015, 0.061, 9.969], [-2.068, 7.008, 10.062], [0.038, 5.76, 10.074], [-1.975, 1.526, 10.129], [-4.048, 5.55, 10.144], [2.015, 2.929, 11.747], [-3.996, 9.983, 11.919], [-2.12, 8.39, 12.076], [0.067, 4.388, 12.104], [-4.098, 4.096, 12.228], [-1.907, 2.911, 12.235], [-5.699, 7.448, 14.08], [-4.399, 10.81, 14.208], [-2.909, 7.704, 14.633], [0.936, 5.005, 14.65], [-1.11, 1.993, 14.665], [-4.834, 4.804, 14.74], [-3.004, 9.885, 15.911], [0.957, 2.82, 15.935], [0.979, 7.043, 16.091], [-3.006, 5.676, 16.108], [-6.934, 6.338, 17.265], [-2.89, 3.505, 17.295], [-5.06, 9.282, 17.257], [-1.056, 6.467, 17.338], [-4.262, 6.278, 18.24], [-0.206, 3.416, 18.194], [-2.04, 8.975, 18.197], [2.0, 6.092, 18.236], [-0.066, 1.29, 19.514], [-4.104, 4.132, 19.518], [-4.09, 8.4, 19.522], [-0.06, 5.526, 19.532], [-3.944, 10.512, 20.808], [0.051, 7.663, 20.812], [-6.148, 7.811, 20.8], [-2.139, 4.954, 20.8], [-5.3, 4.739, 21.749], [-1.281, 1.902, 21.721], [-3.092, 7.456, 21.722], [0.92, 4.612, 21.745], [2.899, 5.439, 23.014], [-1.171, 8.279, 23.056], [-5.17, 6.898, 22.989], [-1.151, 4.016, 23.01]]}, "structure_relaxed_in_r2scan": {"lattice_angstrom": [[4.013, 5.676, 0.0], [-8.027, 5.676, 0.0], [-1.238, -3.108, 40.151]], "species": ["Sb", "Sb", "Sb", "Sb", "Sb", "Sb", "Sb", "Sb", "Ni", "Ni", "Ni", "Ni", "Ge", "Ge", "Ge", "Ge", "Sb", "Ge", "Ge", "Ge", "Ge", "Ge", "Ge", "Ge", "Ge", "Ge", "Ge", "Ge", "Ge", "Ge", "Ge", "Ge", "Ge", "Ge", "Ge", "Ge", "Ge", "Ge", "Ge", "Ge", "Ge", "Ge", "Ge", "Ge", "Ge", "Ge", "Ge", "Ge", "Ge", "Ge", "Ge", "Ge", "Ge", "Ge", "Ge", "Ge", "Ge", "Ge", "Ge", "Ge", "Ge", "Ge", "Ge", "Ge", "Ge", "Ge", "Ge", "Ge", "Ge", "Ge", "Ge", "Ge", "Ge", "Ge", "Ge", "Ge", "Ge", "Ge", "Ge", "Ge", "Ge", "Ge", "Ge", "Ge", "Ge", "Ge", "Ge", "Ge", "Ge", "Ge", "Ge", "Sb", "Ge", "Sb", "Sb", "Sb", "Sb", "Ni", "Ni", "Ni", "Ni", "Sb", "Sb", "Sb", "Sb", "Sb", "Sb", "Sb", "Sb", "Ni", "Ni", "Ni", "Ni", "Sb", "Sb", "Sb", "Sb", "Sb", "Sb", "Sb", "Sb", "Ni", "Ni", "Ni", "Ni"], "cartesian_positions_angstrom": [[-1.967, 6.514, -15.848], [-3.784, 3.569, -15.828], [0.353, 0.77, -15.8], [2.068, 3.756, -15.8], [-2.874, 9.068, -15.07], [-1.064, 3.513, -14.979], [1.111, 6.264, -14.932], [-5.048, 6.368, -14.666], [-1.01, 5.626, -13.663], [-4.948, 4.075, -13.632], [-0.873, 1.409, -13.637], [-4.892, 8.649, -13.603], [-0.55, 7.608, -12.642], [1.055, 2.307, -12.479], [-2.948, 4.772, -12.459], [2.786, 5.107, -12.464], [-2.873, 9.133, -11.971], [0.308, 4.64, -11.983], [-2.195, 2.439, -11.955], [-3.93, 5.71, -10.261], [-6.112, 7.029, -10.26], [-1.993, 7.215, -10.029], [-4.08, 11.226, -10.069], [-0.001, 5.718, -9.826], [2.022, 7.086, -9.773], [-6.038, 8.404, -8.12], [-4.011, 4.362, -8.112], [-1.981, 8.574, -7.999], [-4.052, 9.87, -8.02], [0.017, 4.204, -7.945], [-2.032, 2.923, -7.916], [-2.007, 7.095, -6.02], [-6.02, 7.095, -6.02], [2.007, 7.095, -6.02], [-4.013, 5.676, -6.02], [-8.027, 5.676, -6.02], [0.0, 5.676, -6.02], [-4.013, 4.257, -4.013], [-4.013, 9.932, -4.013], [0.0, 4.257, -4.013], [-2.007, 8.514, -4.013], [-6.02, 8.514, -4.013], [-2.007, 2.838, -4.013], [-2.007, 7.095, -2.007], [-6.02, 7.095, -2.007], [2.007, 7.095, -2.007], [-4.013, 5.676, -2.007], [-8.027, 5.676, -2.007], [0.0, 5.676, -2.007], [-4.013, 4.257, 0.0], [-4.013, 9.932, 0.0], [0.0, 4.257, 0.0], [-2.007, 8.514, 0.0], [-6.02, 8.514, 0.0], [-2.007, 2.838, 0.0], [-2.007, 7.095, 2.007], [-6.02, 7.095, 2.007], [2.007, 7.095, 2.007], [-4.013, 5.676, 2.007], [-8.027, 5.676, 2.007], [0.0, 5.676, 2.007], [-4.013, 4.257, 4.013], [-4.013, 9.932, 4.013], [0.0, 4.257, 4.013], [-2.007, 8.514, 4.013], [-6.02, 8.514, 4.013], [-2.007, 2.838, 4.013], [-2.007, 7.095, 6.02], [-6.02, 7.095, 6.02], [2.007, 7.095, 6.02], [-4.013, 5.676, 6.02], [-8.027, 5.676, 6.02], [0.0, 5.676, 6.02], [2.014, 2.845, 7.986], [-4.02, 9.938, 8.007], [-4.03, 4.227, 8.05], [-1.996, 2.86, 8.05], [0.019, 4.29, 8.066], [-2.037, 8.483, 8.055], [-5.999, 7.03, 9.908], [-0.015, 0.058, 9.955], [-2.072, 7.013, 10.047], [0.036, 5.772, 10.063], [-1.975, 1.521, 10.109], [-4.045, 5.559, 10.118], [2.009, 2.935, 11.717], [-3.995, 9.976, 11.894], [-2.128, 8.388, 12.055], [0.061, 4.381, 12.074], [-4.11, 4.094, 12.194], [-1.903, 2.901, 12.218], [-5.695, 7.501, 14.067], [-4.395, 10.786, 14.188], [-2.889, 7.702, 14.626], [0.938, 4.969, 14.608], [-1.105, 1.967, 14.66], [-4.876, 4.856, 14.698], [-3.009, 9.874, 15.901], [0.948, 2.807, 15.928], [0.981, 6.999, 16.069], [-3.035, 5.664, 16.087], [-6.936, 6.334, 17.255], [-2.888, 3.482, 17.258], [-5.064, 9.283, 17.247], [-1.073, 6.456, 17.32], [-4.26, 6.279, 18.225], [-0.211, 3.408, 18.175], [-2.037, 8.97, 18.173], [2.003, 6.091, 18.228], [-0.065, 1.284, 19.504], [-4.098, 4.125, 19.493], [-4.091, 8.4, 19.503], [-0.068, 5.522, 19.505], [-3.936, 10.51, 20.801], [0.048, 7.656, 20.8], [-6.142, 7.81, 20.791], [-2.142, 4.953, 20.797], [-5.288, 4.748, 21.749], [-1.279, 1.912, 21.711], [-3.085, 7.467, 21.71], [0.927, 4.62, 21.731], [2.915, 5.452, 23.0], [-1.162, 8.286, 23.057], [-5.163, 6.915, 22.988], [-1.15, 4.033, 22.992]]}}], "notes_on_the_results": {"notes": ["at hole barriers under 0.02 eV the Fermi level is inside r²SCAN's own valence band, whose holes may hold the barrier up", "in 1 of its 2 cells the two crystals have mixed, so the interface isn't abrupt: the barrier there is that of the mixed layer found, and not of the contact's own crystal and face, and the interface energy includes the heat of that reaction, as far as this thin cell and short search let it go", "the search could add or remove atoms at the chemical potentials given, as if from a reservoir, and the interface energy includes what that gained; had the two crystals been their only source, with pure elements left over, the same cells would give 0.92 J/m², or less if those elements reacted in turn"]}, "run_times": ["structure search with the learned potential PET-MAD, 2 runs (125 to 165 atoms): 406 to 745 s each on 16 vCPUs (AMD EPYC, Intel Xeon).", "r²SCAN relaxation in our DFT code, 2 runs (125 to 165 atoms): 179 to 511 s each on 16 vCPUs (Intel Xeon).", "r²SCAN single point in our DFT code (165 atoms): 330 s on 60 vCPUs (AMD EPYC).", "r²SCAN single point in our DFT code (125 atoms): 516 s on 16 vCPUs (Intel Xeon)."]}